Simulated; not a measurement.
{"formula": "CaTe2", "space_group": "I4/mcm", "property": "Seebeck coefficient against doping and temperature", "of": {"carriers": "holes"}, "method": {"name": "Boltzmann equation at a constant relaxation time, on r²SCAN's bands with spin–orbit coupling and without rVV10", "program": "The DFT code and BoltzTraP2 26.3.1", "known_error": "In our tests on 18 doped crystals with gaps under 1 eV in r²SCAN, it missed 76 measured coefficients by 24 μV/K in the median, and nine in ten by under 100."}, "notes": ["BoltzTraP2 interpolated the bands from 442 k-points that symmetry leaves distinct, and misses further points near the edges by about 1 meV.", "Each mass is that of one parabolic band with as many holes and the same conductivity or Seebeck coefficient. Those are of the holes alone, and count the undoped crystal's own among them.", "The values without an axis are for grains of all orientations side by side.", "While one sign of carrier conducts, the coefficient depends on how the relaxation time changes with energy, and not on its length. The second set of values has scattering in proportion to the density of states, which in doped crystals missed measurements by more, nearly always falling short, and sometimes had the wrong sign.", "Doping only moves the Fermi level in the static crystal's bands, which is crude at 10²¹ per cm³. Phonon drag and polarons are left out, and whether the crystal can be so doped or so heated isn't calculated."], "caution": "Some of these results are doubtful; see the notes after them.", "values": {"net_doping_per_cm3": [1e+18, 1e+19, 1e+20, 1e+21], "seebeck_coefficient_microvolt_per_K": {"300 K": [360, 192, 59, null], "600 K": [-27, 141, 111, null], "900 K": [-53, -8, 129, null]}, "seebeck_coefficient_with_scattering_by_density_of_states_microvolt_per_K": {"300 K": [326, 148, 33, null], "600 K": [238, 202, 69, null], "900 K": [171, 165, 97, null]}, "seebeck_coefficient_by_axis_microvolt_per_K": {"a": {"300 K": [360, 192, 60, null], "600 K": [-39, 136, 111, null], "900 K": [-62, -17, 129, null]}, "c": {"300 K": [367, 190, 56, null], "600 K": [127, 200, 104, null], "900 K": [86, 110, 131, null]}}, "conductivity_over_relaxation_time_1e18_per_ohm_m_s": {"300 K": [0.085, 0.82, 7.5, null], "600 K": [0.81, 1.1, 7.3, null], "900 K": [3.4, 3.5, 7.4, null]}, "conductivity_over_relaxation_time_by_axis_1e18_per_ohm_m_s": {"a": {"300 K": [0.12, 1.1, 10, null], "600 K": [1.1, 1.5, 10, null], "900 K": [4.7, 4.8, 10, null]}, "c": {"300 K": [0.023, 0.22, 1.9, null], "600 K": [0.17, 0.28, 1.9, null], "900 K": [0.65, 0.71, 1.8, null]}}, "undoped_seebeck_coefficient_microvolt_per_K": {"300 K": -18, "600 K": -56, "900 K": -58}, "undoped_seebeck_coefficient_with_scattering_by_density_of_states_microvolt_per_K": {"300 K": 446, "600 K": 241, "900 K": 171}, "undoped_seebeck_coefficient_by_axis_microvolt_per_K": {"a": {"300 K": -34, "600 K": -68, "900 K": -67}, "c": {"300 K": 177, "600 K": 109, "900 K": 83}}, "undoped_conductivity_over_relaxation_time_1e18_per_ohm_m_s": {"300 K": 0.02, "600 K": 0.8, "900 K": 3.4}, "undoped_conductivity_over_relaxation_time_by_axis_1e18_per_ohm_m_s": {"a": {"300 K": 0.028, "600 K": 1.1, "900 K": 4.7}, "c": {"300 K": 0.0044, "600 K": 0.16, "900 K": 0.65}}, "undoped_carriers_of_each_sign_per_cm3": {"300 K": 1.4e+17, "600 K": 6e+18, "900 K": 2.7e+19}, "fermi_level_below_the_valence_band_top_eV": {"300 K": [-0.05, 0.02, 0.18, null], "600 K": [-0.05, -0.01, 0.16, null], "900 K": [-0.01, 0.01, 0.14, null]}, "conductivity_mass_in_electron_masses": {"300 K": [0.34, 0.34, 0.38, null], "600 K": [0.36, 0.36, 0.39, null], "900 K": [0.39, 0.39, 0.4, null]}, "seebeck_mass_in_electron_masses": {"300 K": [0.41, 0.42, 0.43, null], "600 K": [0.42, 0.43, 0.44, null], "900 K": [0.44, 0.44, 0.46, null]}, "highest_power_factor_over_relaxation_time_1e10_W_per_m_K2_s": {"300 K": 3.3, "600 K": 8.9, "900 K": 16}, "doping_at_that_power_factor_per_cm3": {"300 K": 2e+19, "600 K": 9e+19, "900 K": 3e+20}, "seebeck_coefficient_at_that_power_factor_microvolt_per_K": {"300 K": 130, "600 K": 119, "900 K": 96}, "with_a_coefficient_of_at_least_100_microvolt_per_K": {"highest_power_factor_over_relaxation_time_1e10_W_per_m_K2_s": {"900 K": 16}, "doping_at_that_power_factor_per_cm3": {"900 K": 2e+20}, "seebeck_coefficient_at_that_power_factor_microvolt_per_K": {"900 K": 101}}, "gap_of_these_bands_eV": 0.27}, "structure": {"cell": {"a": 6.855, "c": 7.898}, "sites": [["Ca", "4a", 0, 0, 0.25], ["Te", "8h", 0.1438, 0.6438, 0]], "relaxed_in": "r²SCAN+rVV10", "starting_structure": "a calculated one from the Alexandria database"}, "ground_state": {"method": "r²SCAN+rVV10", "program": "dft", "energy_above_hull_meV_per_atom": 46, "magnetic_order": "none"}, "notes_on_the_results": {"notes": ["The undoped crystal's own electrons and holes change the coefficient by 10 μV/K or more up to 10¹⁸ per cm³ at 300 K, up to 10¹⁹ at 600 K and up to 10²⁰ at 900 K, and the second set's often at heavier doping and lower temperature too. Those values, of which some even have their sign reversed, hang on the gap, and on giving electrons and holes the same relaxation time. r²SCAN usually makes a gap too narrow. HSE06 gives these bands a gap of 0.58 eV.", "The bands have a gap of 0.27 eV, against a gap of 0.32 eV without spin–orbit coupling.", "Within 0.3 eV of their top, the valence bands have maxima at the zone-boundary point k = (0, 0, 1) (one valley). Here k is in the reciprocal axes of the conventional cell. Valleys with a barrier of under 15 meV between them count as one.", "The undoped values hang on the gap, and the coefficient above all on the assumption that electrons and holes have the same relaxation time. At 300, 600 and 900 K the two sets disagree even in its sign, so the bands alone don't settle it.", "A null Seebeck coefficient at one doping is where the Fermi level would lie over 0.5 eV beyond the gap, which wasn't calculated.", "The highest power factor is sought among the dopings of 10¹⁷ to 10²¹ per cm³ that give the coefficient the carriers' own sign, and leave the Fermi level within 0.5 eV of the gap. At 900 K its coefficient is under 100 μV/K in size, so the carriers' own conduction of heat would leave a poor thermoelectric.", "The remaining notes are on the crystal's structure and ground state.", "Learned potentials relaxed some other structures of this formula and put them higher, and DFT didn't calculate them, so one may still be lower.", "In r²SCAN+rVV10, a gap as narrow as this crystal's is often half the real one, or less."]}, "run_times": {"this_property": ["r²SCAN single point, 2 runs (6 atoms): 5 s (75 k-points) and 8 s (192 k-points) on 4 vCPUs (AMD EPYC).", "r²SCAN single point with band energies, 3 runs (6 atoms, 5×5×5 k-mesh): from 9 s (bands at 34 k-points) to 15 s (bands at 95 k-points) on 4 vCPUs (AMD EPYC), summing to 34 s.", "r²SCAN+SOC single point with band energies, 4 runs (6 atoms, 5×5×5 k-mesh): from 12 s (bands at 41 k-points) to 53 s (bands at 152 k-points) on 16 vCPUs (Intel Xeon), summing to 2.1 min.", "BoltzTraP2, band interpolation and Boltzmann transport (6 atoms, 3 bands, 442 irreducible k-points): 8 s on 4 vCPUs (Intel Xeon).", "BoltzTraP2, band interpolation and search for valleys (6 atoms, 3 bands, 442 irreducible k-points): 9 s on 4 vCPUs (Intel Xeon).", "Together these used 39 vCPU-minutes."]}}